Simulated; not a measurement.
{"formula": "KPdF3", "space_group": "Pm-3m", "property": "band gap", "method": {"name": "HSE06, without phonons or spin–orbit coupling", "program": "dft", "known_error": "In our one test on a magnet of a 4d or 5d metal HSE06's gap was about 2 eV wider than the measured one, and in 44 magnetic insulators of 3d metals it missed by 0.7 eV on average."}, "notes": ["Whether the gap is direct is judged in the zone of the magnetic cell, which is twice as large as the crystal's primitive cell and folds its bands.", "Excitations within a partly filled d shell can absorb light far below this gap.", "The remaining notes are on the crystal's structure and ground state.", "A real form can lie above another if it is made at high pressure or temperature. DFT can also misrank two forms, as r²SCAN puts rutile above anatase, and hcp Co above bcc.", "r²SCAN can choose the wrong magnetic order, or give one to a crystal that really has none."], "caution": "The crystal's structure or ground state is in some doubt; see the notes after the results.", "structure": {"cell": {"a": 4.265}, "sites": [["K", "1a", 0, 0, 0], ["Pd", "1b", 0.5, 0.5, 0.5], ["F", "3c", 0, 0.5, 0.5]], "relaxed_in": "r²SCAN", "starting_structure": "a calculated one from the Materials Project"}, "values": {"band_gap_eV": 3.6, "gap_type": "indirect", "least_direct_gap_eV": 4.04}, "ground_state": {"method": "r²SCAN", "program": "dft", "energy_above_hull_meV_per_atom": 7, "band_gap_eV": 1.84, "magnetic_order": "antiferromagnetic"}, "notes_on_the_results": {"notes": ["The remaining notes are on the crystal's structure and ground state.", "The crystal lies 7 meV per atom above another structure of this formula, one from our own calculations in space group Pnma."]}, "run_times": {"this_property": ["HSE06 single point with band energies (10 atoms, 4×4×4 k-mesh, bands at 1 k-point, spin-polarised): 28 s on 16 vCPUs (AMD EPYC)."]}}